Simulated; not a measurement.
{"formula": "C22H10F8", "space_group": "P2_1/c", "property": "relaxed structure and formation energy", "method": {"name": "r²SCAN+rVV10", "program": "dft", "known_error": "On molecular and organic crystals with hydrogen in our tests, none with a Hubbard U, it put 14 formation energies 0.1 eV per atom below their measured enthalpies, and made volumes 5% too small, on average. Its competing phases and elements may have used any of our builds. Put on one zero, their energies agreed within 0.13 meV per atom in nine of ten, but about one magnetic run in fifty ended in another state."}, "notes": ["A learned potential took the relaxation's first steps, and DFT finished it. No distortion of lower symmetry was looked for, except any that an order of spins or orbitals brings, so the crystal may be unstable against one.", "The hull is built from a list of measured and predicted phases of these elements, in the same method. Most of those were relaxed by a learned potential and then loosely by DFT, which in a few left the potential's cell as it was.", "The formation energy leaves out zero-point energy, which matters with so much hydrogen.", "The cohesive energy is relative to free atoms, and not to free molecules.", "An organic compound can lie far above the hull and still keep, since its bonds change only over high barriers.", "The groups are judged by their atoms' distances, and leave out bonds to metals.", "A label such as C1 counts that element's sites, in the structure's order.", "The formation energy is relative to graphite, H₂ molecules and F₂ molecules.", "Our list of phases has no other structure of this formula, so none was compared.", "In a crystal of molecules, the gap in r²SCAN+rVV10 was typically 35 to 45% narrower than by G₀W₀ in our tests."], "values": {"formation_energy_eV_per_atom": -0.37, "energy_above_hull_meV_per_atom": 317, "cohesive_energy_eV_per_atom": 5.37, "band_gap_eV": 3.22, "gap_is_direct": true, "least_direct_gap_eV": 3.22, "density_g_per_cm3": 1.79, "volume_Å3_per_atom": 9.88, "magnetic_order": "none", "covalent_groups_of_non_metals_per_formula_unit": {"C10F8": 1, "C12H10": 1}, "dimensions_of_bonding": 0, "is_polar": false, "nearest_neighbours_Å": {"C–H": 1.08, "C–F": 1.33, "C–C": 1.37}, "neighbours": {"C1, C3, C4 and C5": "1 F at 1.33 to 1.34 Å and 2 C at 1.37 to 1.41 Å", "C2 and C10": "3 C at 1.40 to 1.48 Å", "C6, C7, C8, C9 and C11": "1 H at 1.08 Å and 2 C at 1.39 to 1.40 Å (C–C–C 119 to 121°)", "H1, H2, H3, H4 and H5": "1 C at 1.08 Å", "F1, F2, F3 and F4": "1 C at 1.33 to 1.34 Å"}, "lowest_mixture_of_other_formulas": [{"formula": "C", "share_of_atoms": 0.537}, {"formula": "HF", "space_group": "Cmc2_1", "share_of_atoms": 0.4, "formation_energy_eV_per_atom": -1.678, "structure_is_from": "our own calculations"}, {"formula": "CH4", "space_group": "I-43m", "share_of_atoms": 0.062, "formation_energy_eV_per_atom": -0.258, "structure_is_from": "the Materials Project"}], "energy_above_that_mixture_meV_per_atom": 317}, "structure": {"cell": {"a": 7.073, "b": 6.138, "c": 18.796, "beta": 104.4}, "sites": [["C", "4e", 0.0138, 0.1953, 0.1193], ["C", "4e", 0.0451, 0.6043, 0.5098], ["C", "4e", 0.0593, 0.7481, 0.453], ["C", "4e", 0.101, 0.5084, 0.6384], ["C", "4e", 0.116, 0.6543, 0.585], ["C", "4e", 0.3493, 0.1336, 0.8365], ["C", "4e", 0.3819, 0.5637, 0.3053], ["C", "4e", 0.3963, 0.1585, 0.9123], ["C", "4e", 0.4633, 0.7353, 0.3512], ["C", "4e", 0.4765, 0.513, 0.4595], ["C", "4e", 0.4901, 0.2104, 0.0731], ["H", "4e", 0.2848, 0.2311, 0.3017], ["H", "4e", 0.3424, 0.5849, 0.2463], ["H", "4e", 0.368, 0.1854, 0.4342], ["H", "4e", 0.4263, 0.1522, 0.5396], ["H", "4e", 0.4897, 0.6094, 0.8279], ["F", "4e", -0.0021, 0.6662, 0.8277], ["F", "4e", 0.1479, 0.5591, 0.9686], ["F", "4e", 0.1669, 0.5577, 0.7091], ["F", "4e", 0.2002, 0.6535, 0.1061]], "relaxed_in": "r²SCAN+rVV10", "before_relaxation": {"source": "a measured one from the Crystallography Open Database", "space_group": "P2_1/c", "cell": {"a": 7.356, "b": 6.225, "c": 19.107, "beta": 104.47}, "sites": [["C", "4e", 0.0114, 0.1934, 0.1172], ["C", "4e", 0.0454, 0.6017, 0.5098], ["C", "4e", 0.0601, 0.7444, 0.4536], ["C", "4e", 0.0992, 0.506, 0.6364], ["C", "4e", 0.1152, 0.6493, 0.5842], ["C", "4e", 0.3461, 0.1335, 0.839], ["C", "4e", 0.3809, 0.5579, 0.3078], ["C", "4e", 0.393, 0.1566, 0.914], ["C", "4e", 0.464, 0.7261, 0.352], ["C", "4e", 0.4757, 0.512, 0.4597], ["C", "4e", 0.4888, 0.2041, 0.0733], ["H", "4e", 0.2913, 0.248, 0.3083], ["H", "4e", 0.3468, 0.572, 0.2558], ["H", "4e", 0.3702, 0.213, 0.4342], ["H", "4e", 0.4357, 0.175, 0.5437], ["H", "4e", 0.4873, 0.641, 0.8283], ["F", "4e", 0.0014, 0.669, 0.8301], ["F", "4e", 0.1478, 0.5656, 0.9695], ["F", "4e", 0.1654, 0.5529, 0.7067], ["F", "4e", 0.2003, 0.6613, 0.1051]]}}, "measured": ["Measured at 120 K: a = 7.356 Å, b = 6.225 Å, c = 19.107 Å and β = 104.47° (Collings et al., CrystEngComm, 2004; COD 7204820). The relaxed volume is 6.7% smaller. In the measured cell, the relaxed fractional coordinates put every atom but H within 0.07 Å of its measured place, and every H within 0.20 Å. A measured place of H is often rough, above all where it was found with X-rays, which hardly see H and put it too near the atom that it is bonded to."], "notes_on_the_results": {"notes": ["Its volume ends 7% smaller than in the measured structure from which it began. The calculation leaves out thermal and zero-point expansion.", "The strongest bonds, judged by their lengths, form separate C₁₂H₁₀ and C₁₀F₈ groups, and the shortest contact between those is H–F at 2.36 Å. Between atoms other than H it is F–F at 2.74 Å.", "No moments survive from a start with parallel spins.", "The band gap is direct, at the zone-boundary point k = (0.5, 0, 0). Here k is in the reciprocal axes of the conventional cell."]}, "run_times": {"relaxation_and_ground_state": ["The learned potential PET-MAD, first guess at the structure, which DFT may not use (80 atoms): 26 s on 4 vCPUs (Intel Xeon).", "r²SCAN+rVV10 single point (80 atoms, 12 k-points, spin-polarised): 23 s on 16 vCPUs (Intel Xeon).", "r²SCAN+rVV10 relaxation, 3 runs (80 atoms): from 11 s (12 k-points, 2 steps) to 47 s (12 k-points, 12 steps) on 16 vCPUs (Intel Xeon), summing to 81 s.", "r²SCAN+rVV10 single point with band energies, 2 runs (80 atoms, 12 k-points): 21 s (bands at 41 k-points) and 33 s (bands at 54 k-points) on 16 vCPUs (Intel Xeon).", "Together these used 44 vCPU-minutes."]}}